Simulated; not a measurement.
{"formula": "SrMg4Au5", "space_group": "P4/mmm", "property": "electric field gradients and quadrupole couplings", "method": {"name": "r²SCAN", "program": "dft", "known_error": "These runs use's own PAW data, which differ from the ground state's."}, "notes": ["The gradients are for atoms at rest. Vzz is the tensor's principal value of largest size. A coupling is the size of eQVzz/h, for the isotope's tabulated quadrupole moment Q (Stone, IAEA, INDC(NDS)-0833, 2021). A site's number counts its element's sites in the structure's order.", "Spin–orbit coupling is left out, which can move the gradients at and beside Au. In our tests it moved some heavy elements' by next to nothing, and Bi's in Bi₂Se₃ by over half."], "caution": "Some of these results are doubtful; see the notes after them.", "values": {"sites": {"Sr": {"Vzz_1e21_V_per_m2": -7.97, "asymmetry": 0.0, "isotope": "87Sr", "quadrupole_coupling_size_MHz": 58.8, "highest_NQR_line_MHz": 9.8}, "Mg1": {"Vzz_1e21_V_per_m2": 0.28, "asymmetry": 0.0, "isotope": "25Mg", "quadrupole_coupling_size_MHz": 1.32, "highest_NQR_line_MHz": 0.397}, "Mg2": {"Vzz_1e21_V_per_m2": 0.19, "asymmetry": 0.0, "isotope": "25Mg", "quadrupole_coupling_size_MHz": 0.914, "highest_NQR_line_MHz": 0.274}, "Au1": {"Vzz_1e21_V_per_m2": -9.94, "asymmetry": 0.0, "Vzz_axis": "along c (towards a neighbouring Au)", "isotope": "197Au", "quadrupole_coupling_size_MHz": 132, "highest_NQR_line_MHz": 65.8}, "Au2": {"Vzz_1e21_V_per_m2": -6.83, "asymmetry": 0.0, "Vzz_axis": "along c (towards a neighbouring Au)", "isotope": "197Au", "quadrupole_coupling_size_MHz": 90.3, "highest_NQR_line_MHz": 45.2}, "Au3": {"Vzz_1e21_V_per_m2": -9.48, "asymmetry": 0.0, "Vzz_axis": "along c (towards a neighbouring Au)", "isotope": "197Au", "quadrupole_coupling_size_MHz": 125, "highest_NQR_line_MHz": 62.7}}}, "structure": {"cell": {"a": 3.392, "c": 16.746}, "sites": [["Sr", "1a", 0, 0, 0], ["Mg", "2g", 0, 0, 0.2208], ["Mg", "2g", 0, 0, 0.4076], ["Au", "1d", 0.5, 0.5, 0.5], ["Au", "2h", 0.5, 0.5, 0.1331], ["Au", "2h", 0.5, 0.5, 0.3156]], "relaxed_in": "r²SCAN", "starting_structure": "a calculated one from the Alexandria database"}, "ground_state": {"method": "r²SCAN", "program": "dft", "energy_above_hull_meV_per_atom": 46, "magnetic_order": "none"}, "notes_on_the_results": {"notes": ["By Löwdin's projections in the DFT code, Au1's d orbitals hold 9.83 electrons, and dxy + dx²−y² − (dxz + dyz)/2 − dz² is +0.02, with z along the axis of Vzz; Au2's d orbitals hold 9.76 electrons, and dxy + dx²−y² − (dxz + dyz)/2 − dz² is +0.02, with z along the axis of Vzz; Au3's d orbitals hold 9.83 electrons, and dxy + dx²−y² − (dxz + dyz)/2 − dz² is +0.01, with z along the axis of Vzz. These counts move charge from anions to cations, so they compare only between sites with like neighbours, and to about 0.03 electron. A positive imbalance makes Vzz more positive, but uneven p orbitals, which aren't counted, often outweigh it.", "The gradient at Au1, Au2 and Au3 is less sure than the known error says. Those of linear gold(I) were 11 to 38% too small, and those of square-planar gold(III) up to 1.9 mm/s off, most of all where the measured one is near zero.", "At Sr, Mg1 and Mg2, a coarser mesh of k-points may change the gradient by up to a quarter, or by 0.04 × 10²¹ V/m² where it is small."]}, "run_times": {"this_property": ["r²SCAN single point with electric field gradients (10 atoms, 2,028 k-points): 1.8 min on 4 vCPUs (Intel Xeon).", "r²SCAN single point with electric field gradients on a coarser k-mesh as a check (10 atoms, 1,014 k-points): 35 s on 4 vCPUs (Intel Xeon).", "r²SCAN single point (10 atoms, 484 k-points): 29 s on 4 vCPUs (AMD EPYC).", "Together these used 11 vCPU-minutes."]}}